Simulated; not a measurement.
{"material": "Ba₀.₅Pb₀.₅TiO₃/AgNbO₃ on AgNbO₃(001)", "family": "junctions of perovskite oxides", "design": {"substrate": "AgNbO3", "face": "001", "first": "Ba0.5Pb0.5TiO3", "second": "AgNbO3"}, "junction": "Ba₀.₅Pb₀.₅TiO₃/AgNbO₃ on AgNbO₃(001)", "structure": "perovskite", "substrate": "AgNbO₃", "face": "(001)", "method": {"program": "dft", "version": "0.2.0 for most permittivities and relaxations of superlattices", "settings": "PAW at 520 eV. Each layer is relaxed in r²SCAN as a strained bulk crystal. Its band edges are those of a dielectric-dependent hybrid, which is PBE0 with its share of exact exchange set once to the inverse of the layer's electronic permittivity in r²SCAN. r²SCAN adds the shifts from a finer k-mesh and from spin–orbit coupling. The potentials at the atoms of an r²SCAN superlattice line up the two layers, whose middles are held while the interfaces relax, and the barriers are the mean of its two interfaces'."}, "check_against_measurements": {"summary": "The barrier for holes was compared with five measured junctions (Schafranek et al., 2011; Treske et al., 2015; Baniecki et al., 2017; Kim et al., 2019; Hoffmann et al., 2026), which are too few for a verdict. Two of the five are photoemission values that their authors think 0.3 and 0.4 eV too small, and two more junctions were left out since laboratories disagree. Its mean error was 0.58 eV in a value, more than the measured values' mean size of 0.34 eV, and 0.43 eV in a change between two junctions, which beats predicting no change (0.73 eV) only through one of the five. Two barriers calculated as 1.1 eV were measured as 0.16 and 0.30 eV, and one calculated as −0.54 eV as 0.15 eV. HSE06, which hadn't been chosen beforehand, did better on the same five, with 0.37 eV in a value and 0.16 eV in a change. The barrier for electrons did worse than predicting no change, with a mean error of 1.2 eV on six junctions, whose values were derived from valence offsets and gaps, or from tunnelling fits that their authors call underestimates (Kim et al., 2017 and 2019; Cho et al., 2021). Alloys and the gaps are unchecked.", "properties": {"barrier for holes": {"bar": "missed, with too few cases, an error in a change of 0.43 eV, against a bar of 0.35 and 0.73 for predicting no change, and an error in a value of 0.58 eV, against a bar of 0.17", "least_change_taken_as_resolved": "0.75 eV"}}, "failed": {"barrier for electrons": "an error in a change of 0.83 eV, against a bar of 0.13 and 0.27 for predicting no change"}}, "warnings": "An alloy is one small ordered cell, the interfaces are undoped, and the atoms don't vibrate. Whether a layer could be grown, or would relax its strain, separate or take another structure, is untested. Each bulk layer keeps a centre of inversion, so a ferroelectric is calculated unpolarised. The superlattice's free planes can polarise. In five junctions with a titanate, barring their moves in the plane changed the r²SCAN line-up by up to 0.05 eV. Relaxed in the DFT code's r²SCAN, eleven alloys' lattice constants lay from 0.1% below to 0.8% above the interpolated ones, so an alloy's strains can be out by that much. Two B cations in equal amounts are in rock-salt order, whose gap may be far from a random alloy's. The layers share an AO plane at one interface and a BO₂ plane at the other, and the barriers are the mean of the two. Those planes leave no charge even where the cations' valences differ, so any electron gas is left out.", "definitions": "The barrier for electrons is the second layer's conduction edge less the first's, and that for holes is the first's valence edge less the second's. Of the four methods, the last is the result, and the only one that the check against measurements speaks of. The substrate only sets the lattice in the plane. Strain is positive under tension, against a lattice that in an alloy is interpolated linearly between calculated ones.", "barriers_from_the_first_layer_into_the_second_eV": {"r²SCAN": {"electrons": -0.303, "holes": 0.046}, "HSE06": {"electrons": -0.49, "holes": 0.447}, "dielectric-dependent hybrid": {"electrons": -0.429, "holes": 0.215}, "that hybrid with spin–orbit coupling": {"electrons": -0.403, "holes": 0.16}}, "calculated_alignment": "staggered (type II)", "layers": [{"material": "Ba₀.₅Pb₀.₅TiO₃", "is_an_ordered_model_of_an_alloy": true, "strains_along_the_cell_vectors_in_the_plane_percent": [-0.91, -0.91], "principal_strains_in_the_plane_percent": [-0.91, -0.91], "strain_along_the_growth_percent": 0.74, "mean_bonds_A": {"Ti–O": 1.975}, "mean_B_O_B_angles_degrees": {"in the plane": 179.4, "across the plane": 180.0}, "electronic_permittivity_r2scan": 6.73, "share_of_exact_exchange": 0.149, "orbitals_of_the_edges_r2scan": {"valence": {"O 2p": 0.742, "Pb 6s": 0.257}, "conduction": {"Ti 3d": 0.998}}, "gap_eV": {"r²SCAN": 1.796, "HSE06": 2.594, "dielectric-dependent hybrid": 2.542, "that hybrid with spin–orbit coupling": 2.506}, "structure_before_relaxing_A": {"symbols": ["O", "O", "O", "O", "O", "O", "O", "O", "O", "O", "O", "O", "Ti", "Ti", "Ti", "Ti", "Ba", "Pb", "Ba", "Pb"], "cell": [[5.555, 0.0, 0.0], [0.0, 5.555, 0.0], [0.0, 0.0, 7.972597]], "positions": [[1.249875, 1.527625, -0.199292], [4.027375, 1.249875, 0.199292], [1.527625, 4.305125, -0.199292], [4.305125, 4.027375, 0.199292], [0.277782, 0.0, 1.993149], [2.499718, 2.7775, 1.993149], [1.249875, 1.527625, 4.185591], [4.027375, 1.249875, 3.787007], [1.527625, 4.305125, 4.185591], [4.305125, 4.027375, 3.787007], [-0.277782, 0.0, 5.979448], [3.055282, 2.7775, 5.979448], [0.0, 0.0, 0.0], [2.7775, 2.7775, 0.0], [0.0, 0.0, 3.986299], [2.7775, 2.7775, 3.986299], [2.7775, 0.0, 1.993149], [0.0, 2.7775, 1.993149], [2.7775, 0.0, 5.979448], [0.0, 2.7775, 5.979448]]}, "structure_after_relaxing_A": {"symbols": ["O", "O", "O", "O", "O", "O", "O", "O", "O", "O", "O", "O", "Ti", "Ti", "Ti", "Ti", "Ba", "Pb", "Ba", "Pb"], "cell": [[5.555, 0.0, 0.0], [0.0, 5.555, 0.0], [0.0, 0.0, 7.987988]], "positions": [[1.381598, 1.395905, 7.987919], [4.173407, 1.395904, 0.000147], [1.381593, 4.159096, 7.987841], [4.173402, 4.159095, 6.9e-05], [0.000143, -8.9e-05, 1.996997], [2.777199, 2.777554, 1.996997], [1.381598, 1.395905, 3.994063], [4.173407, 1.395904, 3.993847], [1.381593, 4.159096, 3.994141], [4.173402, 4.159095, 3.993925], [5.554857, 8.9e-05, 5.990991], [2.777801, 2.777446, 5.990991], [0.0, -0.0, 0.0], [2.7775, 2.7775, 0.0], [0.0, -0.0, 3.993994], [2.7775, 2.7775, 3.993994], [2.777543, 1.5e-05, 1.996997], [0.000244, 2.777577, 1.996997], [2.777457, -1.5e-05, 5.990991], [-0.000244, 2.777423, 5.990991]]}}, {"material": "AgNbO₃", "is_an_ordered_model_of_an_alloy": false, "strains_along_the_cell_vectors_in_the_plane_percent": [0.0, 0.0], "principal_strains_in_the_plane_percent": [-0.0, -0.0], "strain_along_the_growth_percent": 0.13, "mean_bonds_A": {"Nb–O": 1.994}, "mean_B_O_B_angles_degrees": {"in the plane": 159.8, "across the plane": 162.0}, "electronic_permittivity_r2scan": 7.18, "share_of_exact_exchange": 0.139, "orbitals_of_the_edges_r2scan": {"valence": {"O 2p": 0.429, "Ag 4d": 0.57}, "conduction": {"Nb 4d": 0.999}}, "gap_eV": {"r²SCAN": 1.54, "HSE06": 2.551, "dielectric-dependent hybrid": 2.328, "that hybrid with spin–orbit coupling": 2.263}, "structure_before_relaxing_A": {"symbols": ["O", "O", "O", "O", "O", "O", "O", "O", "O", "O", "O", "O", "Nb", "Nb", "Nb", "Nb", "Ag", "Ag", "Ag", "Ag"], "cell": [[5.555, 0.0, 0.0], [0.0, 5.555, 0.0], [0.0, 0.0, 7.856]], "positions": [[1.249875, 1.527625, -0.196399], [4.027375, 1.249875, 0.196399], [1.527625, 4.305125, -0.196399], [4.305125, 4.027375, 0.196399], [0.277752, 0.0, 1.964], [2.499748, 2.7775, 1.964], [1.249875, 1.527625, 4.124399], [4.027375, 1.249875, 3.731601], [1.527625, 4.305125, 4.124399], [4.305125, 4.027375, 3.731601], [-0.277752, 0.0, 5.892], [3.055252, 2.7775, 5.892], [0.0, 0.0, 0.0], [2.7775, 2.7775, 0.0], [0.0, 0.0, 3.928], [2.7775, 2.7775, 3.928], [2.7775, 0.0, 1.964], [0.0, 2.7775, 1.964], [2.7775, 0.0, 5.892], [0.0, 2.7775, 5.892]]}, "structure_after_relaxing_A": {"symbols": ["O", "O", "O", "O", "O", "O", "O", "O", "O", "O", "O", "O", "Nb", "Nb", "Nb", "Nb", "Ag", "Ag", "Ag", "Ag"], "cell": [[5.555, 0.0, 0.0], [0.0, 5.555, 0.0], [0.0, 0.0, 7.865881]], "positions": [[1.192891, 1.581412, 7.648283], [3.970391, 1.196088, 0.217598], [1.584609, 4.358912, 7.648283], [4.362109, 3.973588, 0.217598], [0.306231, 0.05318, 1.96647], [2.471269, 2.83068, 1.96647], [1.192891, 1.581412, 4.150538], [3.970391, 1.196088, 3.715343], [1.584609, 4.358912, 4.150538], [4.362109, 3.973588, 3.715343], [5.248769, -0.05318, 5.899411], [3.083731, 2.72432, 5.899411], [0.0, -0.0, 0.0], [2.7775, 2.7775, 0.0], [0.0, -0.0, 3.932941], [2.7775, 2.7775, 3.932941], [2.779173, -0.045873, 1.96647], [-0.001673, 2.731627, 1.96647], [2.775827, 0.045873, 5.899411], [0.001673, 2.823373, 5.899411]]}}], "superlattice": {"thicknesses_A": {"AgNbO₃": 21.6, "Ba₀.₅Pb₀.₅TiO₃": 26.0}, "atoms_held": [1, 3, 6, 8, 11, 14, 17, 20, 23, 26, 29, 31, 34, 36, 39, 42, 45, 48, 51, 53, 56, 59, 63, 66, 70, 73, 76, 79, 82, 85, 89, 92, 95, 98, 102, 105, 108, 111, 115, 118], "structure_before_relaxing_A": {"symbols": ["O", "O", "O", "O", "O", "O", "O", "O", "O", "O", "O", "O", "O", "O", "O", "O", "O", "O", "O", "O", "O", "O", "O", "O", "O", "O", "O", "O", "O", "O", "O", "O", "O", "Nb", "Nb", "Nb", "Nb", "Nb", "Nb", "Nb", "Nb", "Nb", "Nb", "Nb", "Ag", "Ag", "Ag", "Ag", "Ag", "Ag", "Ag", "Ag", "Ag", "Ag", "Ag", "O", "O", "O", "O", "O", "O", "O", "O", "O", "O", "O", "O", "O", "O", "O", "O", "O", "O", "O", "O", "O", "O", "O", "O", "O", "O", "O", "O", "O", "O", "O", "O", "O", "O", "O", "O", "O", "O", "O", "Ti", "Ti", "Ti", "Ti", "Ti", "Ti", "Ti", "Ti", "Ti", "Ti", "Ti", "Ti", "Ti", "Ba", "Ba", "Ba", "Pb", "Pb", "Pb", "Ba", "Ba", "Ba", "Ba", "Pb", "Pb", "Pb"], "cell": [[5.555, 0.0, 0.0], [0.0, 5.555, 0.0], [0.0, 0.0, 47.592134]], "positions": [[1.192891, 1.581412, 47.374536], [1.192891, 1.581412, 7.648283], [1.192891, 1.581412, 15.514164], [3.970391, 1.196088, 8.083479], [3.970391, 1.196088, 15.94936], [1.584609, 4.358912, 47.374536], [1.584609, 4.358912, 7.648283], [1.584609, 4.358912, 15.514164], [4.362109, 3.973588, 8.083479], [4.362109, 3.973588, 15.94936], [0.306231, 0.05318, 1.96647], [0.306231, 0.05318, 9.832351], [0.306231, 0.05318, 17.698232], [2.471269, 2.83068, 1.96647], [2.471269, 2.83068, 9.832351], [2.471269, 2.83068, 17.698232], [1.192891, 1.581412, 4.150538], [1.192891, 1.581412, 12.016419], [1.192891, 1.581412, 19.8823], [3.970391, 1.196088, 3.715343], [3.970391, 1.196088, 11.581224], [3.970391, 1.196088, 19.447105], [1.584609, 4.358912, 4.150538], [1.584609, 4.358912, 12.016419], [1.584609, 4.358912, 19.8823], [4.362109, 3.973588, 3.715343], [4.362109, 3.973588, 11.581224], [4.362109, 3.973588, 19.447105], [5.248769, 5.50182, 5.899411], [5.248769, 5.50182, 13.765292], [3.083731, 2.72432, 5.899411], [3.083731, 2.72432, 13.765292], [3.083731, 2.72432, 21.631173], [0.0, 0.0, -0.0], [0.0, 0.0, 7.865881], [0.0, 0.0, 15.731762], [2.7775, 2.7775, 7.865881], [2.7775, 2.7775, 15.731762], [0.0, 0.0, 3.932941], [0.0, 0.0, 11.798822], [0.0, 0.0, 19.664703], [2.7775, 2.7775, 3.932941], [2.7775, 2.7775, 11.798822], [2.7775, 2.7775, 19.664703], [2.779173, 5.509127, 1.96647], [2.779173, 5.509127, 9.832351], [2.779173, 5.509127, 17.698232], [5.553327, 2.731627, 1.96647], [5.553327, 2.731627, 9.832351], [5.553327, 2.731627, 17.698232], [2.775827, 0.045873, 5.899411], [2.775827, 0.045873, 13.765292], [0.001673, 2.823373, 5.899411], [0.001673, 2.823373, 13.765292], [0.001673, 2.823373, 21.631173], [1.381598, 1.395905, 23.628101], [1.381598, 1.395905, 31.616089], [1.381598, 1.395905, 39.604077], [4.173407, 1.395904, 23.628317], [4.173407, 1.395904, 31.616305], [4.173407, 1.395904, 39.604293], [4.173407, 1.395904, 0.000147], [1.381593, 4.159096, 23.628023], [1.381593, 4.159096, 31.616011], [1.381593, 4.159096, 39.603999], [4.173402, 4.159095, 23.628239], [4.173402, 4.159095, 31.616227], [4.173402, 4.159095, 39.604215], [4.173402, 4.159095, 6.9e-05], [0.000143, 5.554911, 25.625167], [0.000143, 5.554911, 33.613155], [0.000143, 5.554911, 41.601143], [2.777199, 2.777554, 25.625167], [2.777199, 2.777554, 33.613155], [2.777199, 2.777554, 41.601143], [1.381598, 1.395905, 27.622233], [1.381598, 1.395905, 35.610221], [1.381598, 1.395905, 43.598209], [4.173407, 1.395904, 27.622017], [4.173407, 1.395904, 35.610005], [4.173407, 1.395904, 43.597993], [1.381593, 4.159096, 27.622311], [1.381593, 4.159096, 35.610299], [1.381593, 4.159096, 43.598287], [4.173402, 4.159095, 27.622095], [4.173402, 4.159095, 35.610083], [4.173402, 4.159095, 43.598071], [5.554857, 8.9e-05, 21.631173], [5.554857, 8.9e-05, 29.619161], [5.554857, 8.9e-05, 37.607149], [5.554857, 8.9e-05, 45.595137], [2.777801, 2.777446, 29.619161], [2.777801, 2.777446, 37.607149], [2.777801, 2.777446, 45.595137], [-0.0, 0.0, 23.62817], [-0.0, 0.0, 31.616158], [-0.0, 0.0, 39.604146], [2.7775, 2.7775, 23.62817], [2.7775, 2.7775, 31.616158], [2.7775, 2.7775, 39.604146], [2.7775, 2.7775, 0.0], [-0.0, 0.0, 27.622164], [-0.0, 0.0, 35.610152], [-0.0, 0.0, 43.59814], [2.7775, 2.7775, 27.622164], [2.7775, 2.7775, 35.610152], [2.7775, 2.7775, 43.59814], [2.777543, 1.5e-05, 25.625167], [2.777543, 1.5e-05, 33.613155], [2.777543, 1.5e-05, 41.601143], [0.000244, 2.777577, 25.625167], [0.000244, 2.777577, 33.613155], [0.000244, 2.777577, 41.601143], [2.777457, 5.554985, 21.631173], [2.777457, 5.554985, 29.619161], [2.777457, 5.554985, 37.607149], [2.777457, 5.554985, 45.595137], [5.554756, 2.777423, 29.619161], [5.554756, 2.777423, 37.607149], [5.554756, 2.777423, 45.595137]]}, "structure_after_relaxing_A": {"symbols": ["O", "O", "O", "O", "O", "O", "O", "O", "O", "O", "O", "O", "O", "O", "O", "O", "O", "O", "O", "O", "O", "O", "O", "O", "O", "O", "O", "O", "O", "O", "O", "O", "O", "Nb", "Nb", "Nb", "Nb", "Nb", "Nb", "Nb", "Nb", "Nb", "Nb", "Nb", "Ag", "Ag", "Ag", "Ag", "Ag", "Ag", "Ag", "Ag", "Ag", "Ag", "Ag", "O", "O", "O", "O", "O", "O", "O", "O", "O", "O", "O", "O", "O", "O", "O", "O", "O", "O", "O", "O", "O", "O", "O", "O", "O", "O", "O", "O", "O", "O", "O", "O", "O", "O", "O", "O", "O", "O", "O", "Ti", "Ti", "Ti", "Ti", "Ti", "Ti", "Ti", "Ti", "Ti", "Ti", "Ti", "Ti", "Ti", "Ba", "Ba", "Ba", "Pb", "Pb", "Pb", "Ba", "Ba", "Ba", "Ba", "Pb", "Pb", "Pb"], "cell": [[5.555, 0.0, 0.0], [0.0, 5.555, 0.0], [0.0, 0.0, 47.592134]], "positions": [[1.403077, 1.430064, 47.462077], [1.192891, 1.581412, 7.648283], [1.163196, 1.618184, 15.497755], [3.970391, 1.196088, 8.083479], [3.921287, 1.122316, 15.891177], [1.332814, 4.156194, 47.469634], [1.584609, 4.358912, 7.648283], [1.609779, 4.372725, 15.553049], [4.362109, 3.973588, 8.083479], [4.401196, 3.926993, 15.960157], [0.269473, 0.064173, 2.004964], [0.306231, 0.05318, 9.832351], [0.222771, 0.129225, 17.677515], [2.513376, 2.801109, 1.990193], [2.471269, 2.83068, 9.832351], [2.514401, 2.74853, 17.680201], [1.139785, 1.638885, 4.164599], [1.192891, 1.581412, 12.016419], [1.180208, 1.603795, 19.879775], [3.911154, 1.15755, 3.7416], [3.970391, 1.196088, 11.581224], [3.95391, 1.198341, 19.549561], [1.632201, 4.41879, 4.143329], [1.584609, 4.358912, 12.016419], [1.612554, 4.405109, 19.658192], [4.420918, 3.939521, 3.715599], [4.362109, 3.973588, 11.581224], [4.348504, 3.986617, 19.524462], [5.247736, 5.477451, 5.908422], [5.248769, 5.50182, 13.765292], [3.076001, 2.71921, 5.902037], [3.083731, 2.72432, 13.765292], [2.901404, 2.821865, 21.631535], [0.006012, -0.071483, 0.083102], [0.0, 0.0, 7.865881], [0.158043, 0.029243, 15.701925], [2.7775, 2.7775, 7.865881], [2.945463, 2.737407, 15.748254], [-0.044336, 0.193384, 3.974722], [0.0, 0.0, 11.798822], [-0.084097, -0.037518, 19.647363], [2.816187, 2.972284, 3.933492], [2.7775, 2.7775, 11.798822], [2.65791, 2.767571, 19.661954], [2.759424, 5.590289, 1.916077], [2.779173, 5.509127, 9.832351], [2.802387, 5.486565, 17.665824], [5.568628, 2.78781, 1.894968], [5.553327, 2.731627, 9.832351], [5.574601, 2.743202, 17.720985], [2.729358, 0.123641, 5.918303], [2.775827, 0.045873, 13.765292], [0.028439, 2.89321, 5.91833], [0.001673, 2.823373, 13.765292], [-0.085352, 2.7633, 21.846572], [1.429724, 1.399058, 23.62534], [1.381598, 1.395905, 31.616089], [1.334682, 1.43461, 39.593938], [4.212193, 1.391793, 23.674867], [4.173407, 1.395904, 31.616305], [4.13915, 1.414694, 39.605522], [4.185575, 1.511112, 0.081441], [1.423259, 4.170795, 23.656643], [1.381593, 4.159096, 31.616011], [1.357574, 4.202982, 39.591432], [4.192888, 4.188491, 23.707476], [4.173402, 4.159095, 31.616227], [4.149824, 4.193419, 39.606626], [4.068334, 4.289126, 0.119727], [0.014879, 5.575402, 25.639493], [0.000143, 5.554911, 33.613155], [0.015096, 5.635401, 41.614742], [2.848536, 2.773326, 25.64021], [2.777199, 2.777554, 33.613155], [2.691274, 2.785943, 41.573315], [1.427251, 1.395524, 27.652072], [1.381598, 1.395905, 35.610221], [1.343167, 1.467759, 43.627933], [4.218795, 1.400292, 27.633505], [4.173407, 1.395904, 35.610005], [4.146255, 1.432599, 43.574449], [1.426302, 4.169733, 27.645164], [1.381593, 4.159096, 35.610299], [1.372756, 4.226145, 43.622629], [4.217549, 4.166995, 27.627283], [4.173402, 4.159095, 35.610083], [4.155389, 4.21172, 43.571234], [5.493098, -0.069932, 21.608966], [5.547495, 0.001913, 29.629019], [5.554857, 8.9e-05, 37.607149], [5.487009, 0.10262, 45.615825], [2.846226, 2.780442, 29.624362], [2.777801, 2.777446, 37.607149], [2.821309, 2.798665, 45.567348], [-0.09717, -0.004559, 23.682995], [0.0, 0.0, 31.616158], [0.034664, -0.056008, 39.57472], [2.653778, 2.789101, 23.655462], [2.7775, 2.7775, 31.616158], [2.832997, 2.743603, 39.628777], [2.758445, 2.705344, 0.119789], [-0.076095, 3.4e-05, 27.643362], [0.0, 0.0, 35.610152], [0.011612, -0.092012, 43.553981], [2.658602, 2.779273, 27.640991], [2.7775, 2.7775, 35.610152], [2.833672, 2.732664, 43.662211], [2.729851, 0.005293, 25.656528], [2.777543, 1.5e-05, 33.613155], [2.796055, -0.018946, 41.596852], [-0.195897, 2.767189, 25.612482], [0.000244, 2.777577, 33.613155], [0.129598, 2.637507, 41.580042], [2.737502, 5.575619, 21.7433], [2.752078, 5.556114, 29.634656], [2.777457, 5.554985, 37.607149], [2.780472, 5.533181, 45.594712], [5.438859, 2.77503, 29.629698], [5.554756, 2.777423, 37.607149], [5.621193, 2.616711, 45.530545]]}}, "run_times": ["r²SCAN relaxation of a strained layer in the DFT code, 4 runs (20 atoms): 25 to 68 s each on 16 vCPUs (AMD EPYC).", "r²SCAN bands and permittivity of a strained layer in the DFT code, 2 runs (20 atoms): 60 to 285 s each on 16 vCPUs (AMD EPYC, Intel Xeon).", "r²SCAN, HSE06, dielectric-dependent hybrid and spin–orbit levels of a strained layer in the DFT code, 2 runs (20 atoms): 115 to 181 s each on 16 vCPUs (AMD EPYC).", "r²SCAN relaxation of the superlattice (120 atoms): 809 s on 16 vCPUs (Intel Xeon)."]}